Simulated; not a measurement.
{"formula": "Zn4Se3S", "space_group": "P-43m", "property": "point defect", "of": {"defect": "Mn on Zn's site"}, "method": {"name": "HSE06 supercell at one k-point, with the atoms relaxed from where r²SCAN left them after a search in PBEsol, and corrected for its size", "program": "VASP 6.6.1, with our DFT code for the band gap and the permittivities, and pydefect 0.10.1 for the correction", "known_error": "Twelve levels of V to Ni in five semiconductors, none an oxide or halide, lay 0.2 eV too near the valence band on average and up to 0.75; those tests had no relaxation in the hybrid."}, "notes": ["Where Mn has a partly filled d or f shell, its levels are less sure, since its starting structures and spins are r²SCAN's, and a hybrid too can misplace such a shell.", "Only the nearest neighbours are listed, so longer bonds may be left out.", "The remaining notes are on the crystal's structure and ground state.", "The gap in r²SCAN is typically 20 to 30% too narrow, by our tests."], "caution": "Some of these results are doubtful; see the notes after them.", "structure": {"cell": {"a": 5.597}, "sites": [["Zn", "4e", 0.2436, 0.2436, 0.2436], ["Se", "3c", 0, 0.5, 0.5], ["S", "1a", 0, 0, 0]], "relaxed_in": "r²SCAN", "starting_structure": "an ordered model of a disordered alloy, made by putting other elements into a structure from the Materials Project or the Crystallography Open Database and relaxing it with the learned potential PET-OMat"}, "values": {"host_band_gap_eV": 2.58, "stable_charges": [0], "transition_levels": []}, "ground_state": {"method": "r²SCAN", "program": "our DFT code", "energy_above_hull_meV_per_atom": 7, "magnetic_order": "none"}, "notes_on_the_results": {"notes": ["Charges from +3 to −3 were calculated, in a supercell of 48 atoms whose images lie 9.7 Å apart. There, at one mean-value k-point, away from Γ, VASP relaxed 36 defect structures with PBEsol, and then, with r²SCAN, the best at each charge that the defect held. A relaxation stops, often at its first step in the second functional, once it is predicted to gain under 4 meV more in the first or 8 meV in the second, and that gain is counted. One that runs out of steps may have up to 50 meV left. The size correction (after Kumagai and Oba) uses a static permittivity of 9.3.", "VASP then relaxed the perfect cell and five of the defect's structures in HSE06, on the same lattice. The perfect cell's atoms hardly moved. The valence-band top is the perfect cell's highest level, moved by r²SCAN's step from its k-point to the true top, and the gap of 2.6 eV is HSE06's by our DFT code.", "With r²SCAN, VASP also ran the states that are stable or nearly so in a larger supercell, of 96 atoms whose images lie 13.7 Å apart, but at a charge of +1, a carrier that was held in the first cell didn't stay localised there. So they all keep the first cell's energies, of which that state's is less sure than usual.", "The defect is neutral at every Fermi level, with no level found in the gap. No positive state was found to be stable in the gap (though the crossing (+1/0) lies only 0.32 eV inside the valence band). No negative state was found to be stable in the gap.", "Counting from the valence-band top, the study from r²SCAN's energies, in the same gap, has no level in the gap.", "At a charge of 0, with five unpaired electrons and 98% of the atoms' spin on one Mn, it has 1 S at 2.41 Å and 3 Se at 2.51 Å, where Zn had 1 S at 2.36 Å and 3 Se at 2.45 Å.", "In HSE06 some of the charge is in a band at a charge of −2, so that state is left out.", "The defect's own relaxation in HSE06 gained 0.04 eV at +2, 0.01 eV at +1, 0.00 eV at 0 and 0.01 eV at −1.", "HSE06 often makes so wide a gap too narrow, by a few tenths of an eV or, in the widest, by over 2 eV, so levels may lie further from one edge or both than is given, and one just inside the true gap may be missed."]}, "run_times": {"this_property": ["Our DFT code, r²SCAN single point (8 atoms, 54 k-points): 5 s on 4 vCPUs (AMD EPYC).", "Our DFT code, HSE06 single point (8 atoms, 54 k-points): 9 s on 16 vCPUs (AMD EPYC).", "Our DFT code, r²SCAN single point with band energies (8 atoms, 108 k-points, bands at 4 k-points): 7 s on 4 vCPUs (AMD EPYC).", "Our DFT code, r²SCAN DFPT Γ-point phonons, permittivity and Born charges with their ground state (8 atoms, 5×5×5 k-mesh, 5×5×5 k-mesh for the density and further k-points of its own for the field's response): 20 s on 16 vCPUs (AMD EPYC).", "pydefect, finite-size charge corrections, 43 runs: 2 to 3 s each on 4 vCPUs (AMD EPYC), summing to 96 s.", "Its runs, timed or not, include those on the perfect crystal, and the semilocal search for the defect's structures."]}}